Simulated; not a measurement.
{"formula": "BaAgBi", "space_group": "P-6m2", "property": "relaxed structure and formation energy", "method": {"name": "r²SCAN+rVV10", "program": "our DFT code"}, "notes": ["A learned potential took the relaxation's first steps, and DFT finished it. No distortion of lower symmetry was looked for, except any that an order of spins or orbitals brings, so the crystal may be unstable against one.", "The hull is built from a list of measured and predicted phases of these elements, in the same method. Most of those were relaxed by a learned potential and then loosely by DFT, which in a few left the potential's cell as it was.", "In our tests the cohesive energies of 22 transition metals missed by 0.4 eV per atom on average, and a compound carries its elements' errors in proportion.", "Without spin–orbit coupling, which lowers free atoms of Tl, Pb, Bi and Po, the cohesive energy is too high.", "The states at the Fermi level are averaged over about 0.1 eV.", "The formation energy is relative to bcc Ba, fcc Ag and rhombohedral Bi."], "values": {"formation_energy_eV_per_atom": -0.752, "energy_above_hull_meV_per_atom": 39, "cohesive_energy_eV_per_atom": 3.4, "band_gap_eV": 0.0, "states_at_fermi_level_per_eV_per_atom": 0.03, "unenhanced_sommerfeld_coefficient_mJ_per_K2_per_mol_of_atoms": 0.06, "density_g_per_cm3": 7.58, "volume_Å3_per_atom": 33.15, "magnetic_order": "none", "formation_energy_with_spin_orbit_eV_per_atom": -0.736, "band_gap_with_spin_orbit_eV": 0.0, "states_at_fermi_level_with_spin_orbit_per_eV_per_atom": null, "dimensions_of_bonding": 3, "is_polar": false, "nearest_neighbours_Å": {"Ag–Bi": 2.83, "Ba–Ag": 3.7}, "neighbours": {"Ba": "6 Ag at 3.70 Å and 6 Bi at 3.70 Å", "Ag": "3 Bi at 2.83 Å and 6 Ba at 3.70 Å", "Bi": "3 Ag at 2.83 Å and 6 Ba at 3.70 Å"}, "lowest_mixture_of_other_formulas": [{"formula": "Ba11Bi10", "space_group": "Immm", "share_of_atoms": 0.538, "formation_energy_eV_per_atom": -1.142, "structure_is_by_analogy": true}, {"formula": "Ag", "share_of_atoms": 0.333}, {"formula": "Ba2Bi3", "space_group": "Immm", "share_of_atoms": 0.128, "formation_energy_eV_per_atom": -0.952, "structure_is_from": "the Materials Project"}], "energy_above_that_mixture_meV_per_atom": -15}, "measured": ["Measured on BaAgBi (P63/mmc): volume 32.39 Å³/atom (diffraction)."], "structure": {"cell": {"a": 4.903, "c": 4.776}, "sites": [["Ba", "1a", 0, 0, 0], ["Ag", "1d", "1/3", "2/3", 0.5], ["Bi", "1f", "2/3", "1/3", 0.5]], "relaxed_in": "r²SCAN+rVV10", "before_relaxation": {"source": "a calculated one from the Alexandria database", "space_group": "P-6m2", "cell": {"a": 4.981, "c": 4.868}, "sites": [["Ba", "1a", 0, 0, 0], ["Ag", "1d", "1/3", "2/3", 0.5], ["Bi", "1f", "2/3", "1/3", 0.5]]}}, "notes_on_the_results": {"notes": ["The values with spin–orbit coupling rest on a further run, with no atom moved. All the others leave it out. In our tests on six compounds, our DFT code and VASP differed by 0.01 eV per atom on average in the coupling's effect on the formation energy. The states vary steeply with energy near the Fermi level, so their average can be far from the density at that level itself.", "The crystal lies 39 meV per atom above another structure of this formula, a measured one (COD 2200912) in space group P6_3/mmc. That structure has a formation energy of −0.791 eV per atom and 32.7 Å³ per atom, and is listed with 6 atoms in its primitive cell. On its own mesh of k-points, that structure's gap is zero in r²SCAN+rVV10.", "No lower state came from starting with parallel spins.", "It has no gap, as the valence and conduction bands overlap, by at least 0.48 eV.", "With spin–orbit coupling it has no gap, as the valence and conduction bands overlap by at least 0.89 eV. Without it there is none, as they overlap by at least 0.48 eV. The two overlaps come from different k-points, so a change in them needn't all be the coupling's.", "No value is given for the states at the Fermi level with spin–orbit coupling, since the states vary too steeply with energy there for an average to describe them."], "on_the_method": {"known_error": "On compounds with a large volume per atom in our tests, it missed measured formation enthalpies by 0.06 eV per atom and volumes by 1.7% on average. Its competing phases and elements may have used any of our builds. Put on one zero, their energies agreed within 0.13 meV per atom in nine of ten, but about one magnetic run in fifty ended in another state."}}, "run_times": {"relaxation_and_ground_state": ["The learned potential PET-MAD, first guess at the structure, which DFT may not use (3 atoms): 10 s on 4 vCPUs (AMD EPYC).", "Our DFT code, r²SCAN+rVV10 single point, 4 runs (3 atoms): from 6 s (392 k-points, light settings) to 12 s (392 k-points, spin-polarised, light settings) on 4 vCPUs (Intel Xeon), summing to 35 s.", "Our DFT code, r²SCAN+rVV10 relaxation (3 atoms, 8×8×8 k-mesh, 5 steps): 16 s on 4 vCPUs (Intel Xeon).", "Our DFT code, r²SCAN+rVV10 relaxation (3 atoms, 14×14×14 k-mesh, 3 steps): 6 s on 16 vCPUs (AMD EPYC).", "Our DFT code, r²SCAN+rVV10 single point with band energies, 3 runs (3 atoms, 8×8×8 k-mesh): from 10 s (bands at 12 k-points) to 16 s (bands at 200 k-points) on 4 vCPUs (Intel Xeon), summing to 38 s.", "Our DFT code, r²SCAN+rVV10 single point with band energies (3 atoms, 8×8×8 k-mesh, bands at 548 k-points): 7 s on 16 vCPUs (AMD EPYC).", "Our DFT code, r²SCAN+rVV10 single point with density of states (3 atoms, 12×12×12 k-mesh): 26 s on 4 vCPUs (Intel Xeon).", "Our DFT code, r²SCAN+rVV10+SOC single point with density of states (3 atoms, 12×12×12 k-mesh): 21 s on 16 vCPUs (Intel Xeon).", "Our DFT code, r²SCAN+rVV10+SOC single point with band energies (3 atoms, 12×12×12 k-mesh, bands at 9 k-points): 16 s on 16 vCPUs (Intel Xeon).", "Together these used 22 vCPU-minutes."]}}